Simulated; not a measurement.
{"formula": "PbZrGeO5", "space_group": "C2/c", "property": "band gap", "method": {"name": "HSE06, without phonons or spin–orbit coupling, but for the values that name the coupling", "program": "dft", "known_error": "In our tests on 56 compounds of Tl, Pb or Bi, HSE06 without spin–orbit coupling missed the measured gap by 0.5 eV on average, and was usually too wide."}, "notes": ["HSE06's band edges were sought on its k-mesh, at points where the ground state's bands lie at or near their edges, and where its own levels pointed to a narrower gap. So a place that symmetry doesn't fix is usually taken from those bands, and is only rough.", "The change that spin–orbit coupling makes to the gap is from HSE06 made self-consistent with it.", "In our tests on 16 gaps under 4 eV, HSE06 with the coupling was 0.2 eV narrower than measured on average, and it can be 1 eV narrower in an ionic crystal.", "Coordinates of k are in the reciprocal axes of the conventional cell."], "structure": {"cell": {"a": 7.042, "b": 9.435, "c": 7.589, "beta": 113.99}, "sites": [["Pb", "4e", 0, 0.3218, 0.25], ["Zr", "4a", 0, 0, 0], ["Ge", "4e", 0, 0.6823, 0.25], ["O", "4e", 0, 0.0758, 0.25], ["O", "8f", 0.0998, 0.2091, 0.6165], ["O", "8f", 0.1914, 0.4281, 0.9127]], "relaxed_in": "r²SCAN", "starting_structure": "a calculated one from the Alexandria database"}, "values": {"band_gap_eV": 4.32, "gap_type": "indirect", "valence_top_at": "Γ", "conduction_bottom_at": "near k = (0.35, 0, −0.43)", "least_direct_gap_eV": 4.51, "least_direct_gap_at": "near k = (0.27, 0, −0.38)", "band_gap_with_spin_orbit_eV": 4.04, "least_direct_gap_with_spin_orbit_eV": 4.23}, "ground_state": {"method": "r²SCAN", "program": "dft", "energy_above_hull_meV_per_atom": 21, "band_gap_eV": 3.55, "band_gap_with_spin_orbit_eV": 3.28, "magnetic_order": "none"}, "run_times": {"this_property": ["HSE06 single point with band energies, 2 runs (16 atoms): 15 s (3×3×3 k-mesh, bands at 3 k-points) and 20 s (24 k-points, bands at 4 k-points) on 16 vCPUs (Intel Xeon).", "HSE06+SOC single point with band energies (16 atoms, 3×3×3 k-mesh, bands at 3 k-points): 2.4 min on 16 vCPUs (Intel Xeon).", "Together these used 47 vCPU-minutes."]}}